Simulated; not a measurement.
{"title": "Selective deposition: binding and first reactions of PhCOOH [benzoic acid] on bare Cu(111)", "notation": "A star marks what is bound to the surface.", "series": [{"series": "Selective deposition: PhCOOH [benzoic acid] on each surface", "what_changes": "the surface"}, {"series": "Selective deposition: each inhibitor on bare Cu(111)", "what_changes": "the inhibitor"}], "method": {"slab": "The slab was cut from the bulk crystal, with 4 atomic layers. The lowest 2 are held at the bulk's places. For this record DFT relaxed all but the 32 held atoms of the slab's 64 (Cu₆₄), in a periodic cell of 10.07 by 10.07 Å at 120° (0.88 nm²) that is 27.5 Å high.", "dft": "Plane-wave PAW DFT, with a cutoff of 540 eV (around which the plane waves fade out), a 4×4 mesh of k-points shifted from Γ by 0.5 and 0.5 of a step, Gaussian smearing of 0.2 eV and a dipole correction. Each gas is one molecule in a box, at the same cutoff. Structures were converged on r²SCAN+rVV10's own forces, to 0.03 eV/Å unless a doubt says otherwise, by our optimiser, in which a learned potential only chooses the next point. Each energy is then a single point with a search for lower electronic states, magnetic ones included. The values in optB88-vdW, rev-vdW-DF2 and RPBE are such single points on r²SCAN+rVV10's structures, and not those methods' own minima or saddles. RPBE has no dispersion term, so can put a state that dispersion binds, as it does a large adsorbed molecule, far too high.", "search_for_poses": "Poses of the whole molecule were proposed by the learned potential PET-MAD-S 1.6.0 and another learned potential, from 240 starts and by brief heating. DFT relaxed 6 of the lowest. The bound state is the lowest that stayed whole, of those and of the reactions' own starts, and a lower one may exist.", "search_for_reactions": "The sorts of reaction were chosen by rule, from the molecule's groups and the face's sites. Each was searched with the potential PET-MAD (PET-MAD-S 1.6, learned from r²SCAN without spin), with D3(BJ) added, from many docked starts at a few sites of each kind and from the lowest poses, by climbing from half-made bonds and by driving them. DFT followed the likeliest paths of the likeliest sorts, going by their tops and by how firmly their products are held. A product is its own path's, and a lower one may lie at another site. A saddle has a negative curvature in DFT, and was followed down on both sides. No barrier was searched for between the gas, the bound state and a path's own start. A lower path, or another reaction altogether, may exist.", "warnings": "The optimiser's points go through the program's interface for dynamics, which can warn of a trajectory's energy whenever the search jumps to an unrelated structure. A real change of electronic state at a given structure shows against its single point, and is then listed as a doubt.", "states": "All of these are r²SCAN+rVV10's, unless a key names another method. An atom's number is its place in the cell, and a bonded neighbour is any atom within about 1.3 times the sum of the covalent radii, which at a saddle can be a mere contact. Energies count from the surface before the step, with any arriving gas far away. An imaginary wavenumber is from DFT's curvature along a direction that the optimiser's model gave, so its size is a lower limit. Where a molecule has no bound empty level, its LUMO is a state of its box. A d band's centre is taken from 10 eV below the Fermi level to 5 eV above. The dipole is the whole cell's, and is positive where its positive end is on top. Lists of vibrations hold the other atoms still, and so can give a smaller imaginary one. Positions are those of the molecule and the atoms that hold it, with the vacuum along +z."}, "known_errors": ["This method's transition states missed our check against measurements: r²SCAN+rVV10 put 18 of 19, mostly of small molecules on silicon and metals, lower against the gas than experiments do, and was off by 0.38 eV on average (76% of their mean size, or 3.7 decades in a rate at 250 °C), and rev-vdW-DF2 by 0.30 eV (59%). A second check judged r²SCAN+rVV10's mean errors by pass marks that we fixed beforehand. Its measurements are mostly of small molecules, and its desorptions mostly of weakly bound ones, near 200 K. The 55 free-energy barriers to desorption from metals were 22% off, mostly too high, which passes, but is no better than guessing one value for all (rev-vdW-DF2 was 30% off, mostly too low, and misses). Without Au and Ag r²SCAN+rVV10's error is 32%, which would miss. The 31 on bare oxides and graphite were 18% off, which passes (rev-vdW-DF2 was 29% off, and misses). The 20 prefactors of desorption were 1.5 decades off, mostly too high, which only just passes, but is no better than guessing one value for all. The 16 free-energy barriers to a first reaction on metals were 26% off, mostly too low, which misses (rev-vdW-DF2 was 26% off, mostly too low, and misses). The 14 free-energy barriers to a layer's decomposition on metals were 51% off, mostly too high, which misses, and is no better than guessing one value for all (rev-vdW-DF2 was 50% off, and misses). The worst was four times too high, in a perfect layer that left its fragments no free site, and 3 more layers gave no value. The 10 chances that a precursor reacts at a collision were 4.2 decades off, too high in 8, which misses, and is no better than guessing one value for all (rev-vdW-DF2 was 4.0 decades off, too high in 8, and misses). About half of those references are our estimates from the dose that saturates a face, whereas the calculation is for its best site. The 12 chances that H₂ or CH₄ reacts at a collision with a metal were 1.6 decades off, too high in 12, which passes (rev-vdW-DF2 was 1.0 decades off, too high in 10, and passes). The 43 full layers' densities were 27% off, which misses. On metals the outcome was right for 42 of 43 molecules that react on heating, and 18 of 27 that leave whole, which misses. Another 5 of its slowest cases hadn't ended. No rate was checked for a precursor of Mo, Ru or Hf, on a native oxide, or for any precursor on a layer.", "In r²SCAN+rVV10, 39 bound states moved by 0.02 eV on average (1% of the binding), and by 0.2 eV at most. The tops of 34 fastest reactions moved by 0.11 eV (11% of the barrier): four were lower by 0.1 to 0.5 eV, and three were higher, the worst by 0.8 and 1.2 eV. Once a slower reaction's top fell by 0.5 eV, which made it the fastest. Both searches share their potentials and their rules for sites, so they can miss the same path.", "Outside the rates, energies are electronic ones, extrapolated to no smearing, with no zero-point, thermal or entropy terms and no spin–orbit coupling. They hold for this slab and coverage, and the slab's size wasn't varied for this case.", "The face is one ideal slab, without steps, defects or impurities other than any that its description names, and it carries one such molecule in each cell.", "These are calculated steps on ideal slabs, and no forecast of whether or where a film grows, even where the methods agree. A rule that we built on such steps called 22 of 50 published cases of selective deposition rightly (44%), where always saying “no selectivity” gets 25."], "binding": {"value": {"quantity": "adsorption energy, which is negative where it binds. With its sign turned it's the barrier to desorption, if none lies in the way of adsorption", "eV": {"r²SCAN+rVV10": -1.0, "optB88-vdW": -0.82, "rev-vdW-DF2": -0.67, "RPBE": 0.73}, "agreement": "The slab's 3 methods with dispersion agree on the sign, and span 0.33 eV, or 33% of r²SCAN+rVV10's value. RPBE, without dispersion, has the opposite sign to r²SCAN+rVV10."}, "relaxed_poses_above_the_lowest_in_r²SCAN+rVV10_eV": "0.00, 0.00, 0.00, 0.01, 0.01, 0.02. These are the relaxations' own energies, before any search for a lower magnetic state.", "held_by": "no bond or hydrogen bond, going by distances", "shortest_distances_Å": {"its O to the face's Cu": 2.25}, "states": {"the surface alone": {"bonded_neighbours_Å": {"Cu64": "9 Cu at 2.50 to 2.52"}, "bader_charges_e": {"Cu64": -0.03}, "work_function_eV": 4.93, "d_band_centres_from_the_fermi_level_eV": {"Cu64": -2.64}, "dipole_e_Å": 0.0}, "the free molecule": {"bonded_neighbours_Å": {"O65": "C66 1.21", "C66": "O65 1.21, O67 1.36, C68 1.48"}, "bader_charges_e": {"O65": -1.22, "C66": 1.62}, "homo_lumo_gap_eV": {"r²SCAN+rVV10": 4.55}}, "the bound molecule": {"bonded_neighbours_Å": {"Cu64": "9 Cu at 2.52 to 2.56", "O65": "C66 1.23", "C66": "O65 1.23, O67 1.34, C68 1.47"}, "bader_charges_e": {"Cu64": 0.14, "O65": -1.24, "C66": 1.59, "sum over the atoms from the gas": -0.07}, "work_function_eV": 4.04, "dipole_e_Å": 0.44}}, "vibrations": {"method": "r²SCAN+rVV10, harmonic, with imaginary wavenumbers written as negative", "moving_atoms": "C7H6O2", "zero_point_energy_less_the_reactants_eV": -0.01, "wavenumbers_per_cm": [3624, 3191, 3178, 3170, 3162, 3154, 1654, 1617, 1594, 1510, 1469, 1381, 1372, 1335, 1210, 1185, 1181, 1120, 1093, 1040, 1013, 1007, 984, 947, 856, 799, 784, 715, 692, 635, 624, 567, 512, 404, 402, 383, 221, 162, 126, 89, 72, 53, 41, 33, 24]}, "positions_Å": "Cu64 3.78 12.36 12.23; O65 3.70 12.38 14.48; C66 2.72 11.79 14.93; O67 2.75 10.48 15.21; C68 1.41 12.42 15.12; C69 0.25 11.65 15.29; C70 -0.99 12.28 15.38; C71 -1.08 13.66 15.32; C72 0.08 14.43 15.16; C73 1.31 13.81 15.05; H74 3.60 10.14 14.88; H75 0.32 10.57 15.32; H76 -1.89 11.68 15.49; H77 -2.04 14.15 15.38; H78 0.01 15.51 15.10; H79 2.22 14.39 14.91"}, "reactions": [{"sort": "scission of its O–H bond", "equation": "PhCOOH → C₇H₅O₂* + H*, by O–H scission", "reacting_bonds": {"where_the_path's_search_began": "over one Cu atom", "bonds_to_break": ["O67–H74"], "pairs_that_the_search_drew_together": ["H74–Cu60", "O67–Cu60"]}, "outcome": "One saddle was found on the path. The product has a lower form, which a learned potential found and DFT relaxed, and the way to it wasn't calculated. The reaction energy is that form's.", "values": [{"quantity": "barrier, from the bound molecule to the highest saddle", "eV": {"r²SCAN+rVV10": 0.74, "optB88-vdW": 0.85, "rev-vdW-DF2": 0.8, "RPBE": 1.04}, "agreement": "The slab's 3 methods with dispersion span 0.11 eV, or 15% of r²SCAN+rVV10's value."}, {"quantity": "energy of the highest saddle, from the reactants apart", "eV": {"r²SCAN+rVV10": -0.26, "optB88-vdW": 0.02, "rev-vdW-DF2": 0.13, "RPBE": 1.77}, "agreement": "The slab's 3 methods with dispersion disagree on the sign, and span 0.39 eV, or 150% of r²SCAN+rVV10's value. RPBE, without dispersion, has the opposite sign to r²SCAN+rVV10."}, {"quantity": "reaction energy with all the products on the surface, from the reactants apart", "eV": {"r²SCAN+rVV10": -1.26, "optB88-vdW": -0.88, "rev-vdW-DF2": -0.79, "RPBE": 0.11}, "agreement": "The slab's 3 methods with dispersion agree on the sign, and span 0.47 eV, or 37% of r²SCAN+rVV10's value. RPBE, without dispersion, has the opposite sign to r²SCAN+rVV10."}], "states": [{"state": "the path's start", "is": "a minimum", "energy_eV": -0.99, "lengths_Å": {"O67–H74": 0.97, "H74–Cu60": 2.94, "O67–Cu60": 3.1}, "bonded_neighbours_Å": {"Cu60": "9 Cu at 2.48 to 2.55", "O67": "H74 0.97, C66 1.34", "H74": "O67 0.97"}, "bader_charges_e": {"Cu60": -0.03, "O67": -1.17, "H74": 0.6, "sum over the atoms from the gas": -0.06}, "work_function_eV": 4.06, "dipole_e_Å": 0.43}, {"state": "the saddle", "is": "a saddle", "energy_eV": -0.26, "lengths_Å": {"O67–H74": 1.41, "H74–Cu60": 1.91, "O67–Cu60": 2.65}, "imaginary_wavenumber_per_cm": 1211, "bonded_neighbours_Å": {"Cu60": "9 Cu at 2.45 to 2.61", "O67": "C66 1.28", "H74": "none"}, "bader_charges_e": {"Cu60": 0.06, "O67": -1.15, "H74": 0.1, "sum over the atoms from the gas": -0.54}, "work_function_eV": 4.52, "dipole_e_Å": 0.21, "other_bonds_since_the_reactants": "Cu57–O65 formed"}, {"state": "the path's end", "is": "a minimum", "energy_eV": -1.12, "lengths_Å": {"O67–H74": 2.82, "H74–Cu60": 1.79, "O67–Cu60": 2.14}, "bonded_neighbours_Å": {"Cu60": "H74 1.79, O67 2.14, 9 Cu at 2.52 to 2.66", "O67": "C66 1.26, Cu60 2.14", "H74": "Cu64 1.68, Cu61 1.70, Cu60 1.79"}, "bader_charges_e": {"Cu60": 0.27, "O67": -1.22, "H74": -0.29, "sum over the atoms from the gas": -1.01}, "work_function_eV": 4.31, "dipole_e_Å": 0.31, "other_bonds_since_the_reactants": "Cu57–O65, Cu61–H74 and Cu64–H74 formed"}, {"state": "the settled product", "bonded_neighbours_Å": {"Cu60": "O67 1.96, 9 Cu at 2.51 to 2.59", "O67": "C66 1.27, Cu60 1.96", "H74": "Cu49 1.72, Cu61 1.73, Cu64 1.74"}, "bader_charges_e": {"Cu60": 0.23, "O67": -1.23, "H74": -0.3}, "work_function_eV": 4.28, "dipole_e_Å": 0.33}], "vibrations_at_its_top": {"method": "r²SCAN+rVV10, harmonic, with imaginary wavenumbers written as negative", "moving_atoms": "C7H6O2", "zero_point_energy_less_the_reactants_eV": -0.24, "wavenumbers_per_cm": [3179, 3174, 3170, 3160, 3152, 1610, 1596, 1507, 1501, 1457, 1368, 1345, 1324, 1187, 1180, 1143, 1089, 1038, 1012, 1007, 987, 946, 905, 863, 808, 780, 721, 689, 669, 624, 619, 517, 433, 406, 386, 274, 232, 203, 140, 91, 66, 51, 41, 23, -1214]}, "positions_Å": {"the saddle": "Cu57 5.01 5.85 12.24; Cu60 6.34 3.61 12.07; O65 5.15 5.60 14.23; C66 5.54 4.46 14.62; O67 6.77 4.10 14.64; C68 4.51 3.42 14.93; C69 3.16 3.78 15.00; C70 2.19 2.79 15.17; C71 2.56 1.45 15.25; C72 3.91 1.10 15.19; C73 4.88 2.07 15.04; H74 7.39 4.44 13.43; H75 2.89 4.82 14.94; H76 1.15 3.07 15.23; H77 1.80 0.69 15.36; H78 4.20 0.05 15.26; H79 5.94 1.81 15.00", "the settled product": "Cu49 10.07 5.82 12.18; Cu57 5.02 5.84 12.22; Cu60 6.27 3.60 12.21; Cu61 7.58 5.84 12.16; Cu64 8.83 3.64 12.17; O65 5.16 5.72 14.17; C66 5.62 4.69 14.75; O67 6.10 3.68 14.16; C68 5.57 4.66 16.23; C69 5.04 5.74 16.94; C70 5.00 5.71 18.32; C71 5.48 4.60 19.01; C72 6.01 3.52 18.31; C73 6.06 3.55 16.93; H74 8.82 5.10 13.11; H75 4.67 6.60 16.38; H76 4.59 6.55 18.87; H77 5.44 4.58 20.09; H78 6.39 2.66 18.85; H79 6.47 2.72 16.36"}}, {"sort": "scission of one of its C–H bonds", "equation": "PhCOOH → C₇H₅O₂* + H*, by C–H scission", "reacting_bonds": {"where_the_path's_search_began": "at a C bonded to two C and one H, over one Cu atom", "bonds_to_break": ["C69–H75"], "pairs_that_the_search_drew_together": ["H75–Cu50", "C69–Cu50"]}, "outcome": "One saddle was found on the path.", "values": [{"quantity": "barrier, from the bound molecule to the highest saddle", "eV": {"r²SCAN+rVV10": 1.62, "optB88-vdW": 1.8, "rev-vdW-DF2": 1.66, "RPBE": 1.62}, "agreement": "The slab's 3 methods with dispersion span 0.18 eV, or 11% of r²SCAN+rVV10's value."}, {"quantity": "energy of the highest saddle, from the reactants apart", "eV": {"r²SCAN+rVV10": 0.62, "optB88-vdW": 0.98, "rev-vdW-DF2": 1.0, "RPBE": 2.34}, "agreement": "The slab's 3 methods with dispersion agree on the sign, and span 0.38 eV, or 61% of r²SCAN+rVV10's value. RPBE, without dispersion, has the same sign as r²SCAN+rVV10."}, {"quantity": "reaction energy with all the products on the surface, from the reactants apart", "eV": {"r²SCAN+rVV10": -0.17, "optB88-vdW": 0.43, "rev-vdW-DF2": 0.43, "RPBE": 2.17}, "agreement": "The slab's 3 methods with dispersion disagree on the sign, and span 0.60 eV, or 353% of r²SCAN+rVV10's value. RPBE, without dispersion, has the opposite sign to r²SCAN+rVV10."}], "states": [{"state": "the saddle", "is": "a saddle", "energy_eV": 0.62, "lengths_Å": {"C69–H75": 1.7, "H75–Cu50": 1.63, "C69–Cu50": 2.04}, "imaginary_wavenumber_per_cm": 1020, "bonded_neighbours_Å": {"Cu50": "H75 1.63, C69 2.04, 9 Cu at 2.52 to 2.64", "C69": "C70 1.40, C68 1.42, Cu50 2.04", "H75": "Cu50 1.63"}, "bader_charges_e": {"Cu50": 0.18, "C69": -0.18, "H75": -0.09, "sum over the atoms from the gas": -0.43}, "work_function_eV": 3.74, "dipole_e_Å": 0.59, "other_bonds_since_the_reactants": "Cu54–O65 formed"}, {"state": "the path's end", "is": "a minimum", "energy_eV": -0.17, "lengths_Å": {"C69–H75": 3.05, "H75–Cu50": 1.74, "C69–Cu50": 2.0}, "bonded_neighbours_Å": {"Cu50": "H75 1.74, C69 2.00, 9 Cu at 2.52 to 2.74", "C69": "C70 1.43, C68 1.44, Cu50 2.00, Cu51 2.35, Cu55 2.36", "H75": "Cu61 1.70, Cu49 1.71, Cu50 1.74"}, "bader_charges_e": {"Cu50": 0.27, "C69": -0.28, "H75": -0.29, "sum over the atoms from the gas": -0.88}, "work_function_eV": 3.93, "dipole_e_Å": 0.5, "other_bonds_since_the_reactants": "Cu49–H75, Cu51–C69, Cu51–C70, Cu54–O65, Cu55–C69 and Cu61–H75 formed"}]}], "rates": {"about": "Rates are by transition-state theory, from each named method's energies on r²SCAN+rVV10's structures, with a value for each temperature. The spread is the range of the methods' logarithms. rev-vdW-DF2 and optB88-vdW are close kin, so their agreement shows little. Gases are ideal, with their translation, rigid rotation, symmetry number and spin. Calculated vibrations are r²SCAN+rVV10's harmonic ones, of the whole molecule and of the surface's light atoms that it engages. A small imaginary one counts as real, and any under 50 cm⁻¹ is raised to that. Estimated vibrations come from a rule of ours, which turns a gas's rigid motions into soft vibrations and is fitted to calculated ones, so their prefactors are only typical ones. On 919 calculated states, most of them outside that fit, it misses the free energy's thermal part by 12% on average (about 13-fold in a rate at 280 °C), and by far more with bulky ligands, so it's shifted to match a like calculated state where there is one. Every site is taken to cover 0.2 nm², to match the calculated one, to ignore its neighbours and to trap each molecule that strikes it while it's empty. Desorption follows from that by detailed balance. “At once” marks a constant over kT/h, about 10¹³ s⁻¹, where this theory fails and no spread is given. A reaction's rate is how fast an unreacted site is converted for good, if that were its only reaction. A product can fall back until its by-product leaves, or until a further step uses it up, which is assumed to take a second. Only the time that a site spends unreacted is counted, so a rate can exceed that step's. An H atom that splits off an arriving molecule on a metal is assumed not to return. The rate includes the wait for a molecule, so it can't exceed the collisions, and methods that all reach that limit may still differ on the barrier. Tunnelling, other conformers and a weakly bound molecule's free gliding are left out, so the spread isn't the whole error. These are single steps on an ideal face, and not rates of growth.", "celsius": [150, 250, 350, 450], "gas_pressure_Pa": 10, "log10_collisions_with_a_site_per_second": [4.4, 4.3, 4.3, 4.2], "the_whole_molecule": {"vibrations": "calculated", "entropy_of_adsorption_J_per_mol_K_at_250_C_and_1_bar": -171, "desorption": {"log10_prefactor_per_second_at_250_C": 17.0, "arrhenius_activation_energy_eV_at_250_C": {"r²SCAN+rVV10": 0.92, "rev-vdW-DF2": 0.58, "optB88-vdW": 0.74}, "log10_rate_constant_per_second": {"r²SCAN+rVV10": [6.1, 8.2, 9.6, 10.6], "rev-vdW-DF2": [10.1, 11.4, 12.3, 12.9], "optB88-vdW": [8.2, 9.9, 11.0, 11.8], "spread": [4.0, 3.2, 2.7, 2.3]}}, "log10_share_of_sites_taken_if_it_did_not_react": {"r²SCAN+rVV10": [-1.7, -3.9, -5.3, -6.3], "rev-vdW-DF2": [-5.7, -7.1, -8.0, -8.7], "optB88-vdW": [-3.8, -5.6, -6.8, -7.6], "spread": [4.0, 3.2, 2.7, 2.4]}}, "reactions": [{"equation": "PhCOOH → C₇H₅O₂* + H*, by O–H scission", "note": "By r²SCAN+rVV10 at 150 °C its H could return within a second, so its rate holds only if that H is carried off.", "vibrations": "calculated", "over_its_transition_state_from_the_bound_molecule": {"log10_prefactor_per_second_at_250_C": 12.6, "arrhenius_activation_energy_eV_at_250_C": {"r²SCAN+rVV10": 0.54, "rev-vdW-DF2": 0.6, "optB88-vdW": 0.65}, "log10_rate_constant_per_second": {"r²SCAN+rVV10": [6.2, 7.4, 8.3, 8.9], "rev-vdW-DF2": [5.5, 6.8, 7.8, 8.4], "optB88-vdW": [4.9, 6.4, 7.4, 8.1], "spread": [1.3, 1.0, 0.9, 0.8]}}, "log10_reverse_rate_constant_per_second": {"r²SCAN+rVV10": [2.3, 4.4, 5.8, 6.9], "rev-vdW-DF2": [3.1, 5.0, 6.4, 7.3], "optB88-vdW": [3.3, 5.2, 6.5, 7.5], "spread": [1.0, 0.8, 0.7, 0.6]}, "log10_chance_that_a_colliding_molecule_reacts_before_it_leaves": {"r²SCAN+rVV10": [-0.2, -0.8, -1.4, -1.7], "rev-vdW-DF2": [-4.6, -4.6, -4.6, -4.5], "optB88-vdW": [-3.3, -3.5, -3.7, -3.7], "spread": [4.4, 3.8, 3.2, 2.8]}, "log10_rate_per_site_per_second_if_it_were_the_only_reaction": {"r²SCAN+rVV10": [4.1, 3.5, 2.9, 2.5], "rev-vdW-DF2": [-0.2, -0.3, -0.3, -0.2], "optB88-vdW": [1.1, 0.8, 0.6, 0.5], "spread": [4.3, 3.8, 3.2, 2.7]}}, {"equation": "PhCOOH → C₇H₅O₂* + H*, by C–H scission", "note": "By r²SCAN+rVV10 at 150 °C its H could return within a second, so its rate holds only if that H is carried off.", "vibrations": "calculated and estimated", "over_its_transition_state_from_the_bound_molecule": {"log10_prefactor_per_second_at_250_C": 12.6, "log10_rate_constant_per_second": {"r²SCAN+rVV10": [-4.3, -1.1, 1.1, 2.7], "rev-vdW-DF2": [-4.8, -1.5, 0.8, 2.4], "optB88-vdW": [-6.4, -2.8, -0.3, 1.5], "spread": [2.1, 1.7, 1.4, 1.2]}}, "log10_rate_per_site_per_second_if_it_were_the_only_reaction": {"r²SCAN+rVV10": [-6.0, -4.9, -4.2, -3.6], "rev-vdW-DF2": [-10.5, -8.6, -7.2, -6.2], "optB88-vdW": [-10.3, -8.4, -7.1, -6.1], "spread": [4.5, 3.7, 3.0, 2.6]}}]}, "run_times": ["placing of the adsorbate's starts, by geometry alone: 3 s on 4 vCPUs (AMD EPYC).", "relaxations with a learned potential, and not DFT, 2 runs (79 atoms): 2 to 32 s each on one shared H100.", "anneals by molecular dynamics, and relaxations with a learned potential, and not DFT, 3 runs (79 atoms): 39 to 92 s each on one shared H100.", "search for poses with the learned potential PET-MAD-S 1.6.0 and D3 (79 atoms): 1,069 s on 16 vCPUs (Intel Xeon).", "r²SCAN+rVV10 relaxation, with the learned potential PET-MAD choosing the steps, 9 runs (64 to 79 atoms): 85 to 3,271 s each on 16 vCPUs (AMD EPYC, Intel Xeon).", "r²SCAN+rVV10 single point, with a search for lower electronic states, 10 runs (64 to 79 atoms): 767 to 3,475 s each on 16 vCPUs (AMD EPYC, Intel Xeon).", "r²SCAN+rVV10 relaxation of a molecule in the DFT code, with the learned potential PET-MAD choosing the steps (15 atoms): 28 s on 8 vCPUs (AMD EPYC).", "r²SCAN+rVV10 single point of a molecule in the DFT code, with a search for lower electronic states (15 atoms): 114 s on 8 vCPUs (Intel Xeon).", "search for the step's paths with the learned potential PET-MAD and D3(BJ), 2 runs (79 atoms): 1,155 to 1,413 s each on 16 vCPUs (AMD EPYC, Intel Xeon).", "r²SCAN+rVV10 search for saddles and their ends in the DFT code, with the learned potential PET-MAD choosing the steps, 2 runs (79 atoms): 2,656 to 4,845 s each on 32 vCPUs (AMD EPYC, Intel Xeon).", "rev-vdW-DF2 single point, with a search for lower electronic states, 3 runs (64 to 79 atoms): 259 to 1,694 s each on 16 vCPUs (AMD EPYC, Intel Xeon).", "optB88-vdW single point, with a search for lower electronic states, 3 runs (64 to 79 atoms): 250 to 520 s each on 16 vCPUs (AMD EPYC).", "RPBE single point, with a search for lower electronic states, 3 runs (64 to 79 atoms): 344 to 576 s each on 16 vCPUs (AMD EPYC, Intel Xeon).", "rev-vdW-DF2 single point of a molecule in the DFT code, with a search for lower electronic states (15 atoms): 95 s on 8 vCPUs (Intel Xeon).", "optB88-vdW single point of a molecule in the DFT code, with a search for lower electronic states (15 atoms): 98 s on 8 vCPUs (Intel Xeon).", "RPBE single point of a molecule in the DFT code, with a search for lower electronic states (15 atoms): 55 s on 8 vCPUs (Intel Xeon).", "rev-vdW-DF2 single points on 3 structures in the DFT code, with a search for lower electronic states, 2 runs (79 atoms): 1,617 to 1,859 s each on 16 vCPUs (AMD EPYC).", "optB88-vdW single points on 3 structures in the DFT code, with a search for lower electronic states, 2 runs (79 atoms): 1,282 to 1,399 s each on 16 vCPUs (AMD EPYC, Intel Xeon).", "RPBE single points on 3 structures in the DFT code, with a search for lower electronic states, 2 runs (79 atoms): 1,471 to 1,662 s each on 16 vCPUs (AMD EPYC, Intel Xeon).", "r²SCAN+rVV10 force constants by finite differences in the DFT code, 6 runs (79 atoms): 2,176 to 7,578 s each on 16 vCPUs (AMD EPYC, Intel Xeon).", "r²SCAN+rVV10 force constants by finite differences in the DFT code (15 atoms): 1,093 s on 8 vCPUs (Intel Xeon)."]}